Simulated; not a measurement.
{"formula": "Y4ZrAl5", "space_group": "P4/mmm", "property": "electric field gradients and quadrupole couplings", "method": {"name": "r²SCAN", "program": "dft", "known_error": "In our tests on 74 crystals, none a known magnet or with a U, 83 quadrupole couplings lay typically 10% from the measured ones, but small ones can be far off, and in four salts with nearly degenerate d orbitals Fe's Mössbauer splittings were mostly 1.6 to 3 times too large."}, "notes": ["The gradients are for atoms at rest. Vzz is the tensor's principal value of largest size. A coupling is the size of eQVzz/h, for the isotope's tabulated quadrupole moment Q (Stone, IAEA, INDC(NDS)-0833, 2021). A site's number counts its element's sites in the structure's order.", "The gradients are those of the magnetic state, whose order, uneven filling of the orbitals or slight distortion can give a site a gradient or an asymmetry that the structure's symmetry forbids. Where it makes a site's atoms differ, the largest is given. An NQR line leaves out the hyperfine field of that order, which would split it.", "The remaining notes are on the crystal's structure and ground state.", "r²SCAN can give a metal moments that are too large, or that the real one lacks, and can choose the wrong order."], "caution": "Some of these results are doubtful; see the notes after them.", "structure": {"cell": {"a": 3.608, "c": 17.345}, "sites": [["Y", "2g", 0, 0, 0.19], ["Y", "2g", 0, 0, 0.3963], ["Zr", "1a", 0, 0, 0], ["Al", "1d", 0.5, 0.5, 0.5], ["Al", "2h", 0.5, 0.5, 0.0816], ["Al", "2h", 0.5, 0.5, 0.293]], "relaxed_in": "r²SCAN", "starting_structure": "a calculated one from the Alexandria database"}, "values": {"sites": {"Y1": {"Vzz_1e21_V_per_m2": -2.0, "asymmetry": 0.0}, "Y2": {"Vzz_1e21_V_per_m2": -0.04, "asymmetry": 0.0}, "Zr": {"Vzz_1e21_V_per_m2": 4.71, "asymmetry": 0.0, "isotope": "91Zr", "quadrupole_coupling_size_MHz": 20.1, "highest_NQR_line_MHz": 6.02}, "Al1": {"Vzz_1e21_V_per_m2": 0.05, "asymmetry": 0.0, "Vzz_axis": "along c", "isotope": "27Al", "quadrupole_coupling_size_MHz": 0.187, "highest_NQR_line_MHz": 0.056}, "Al2": {"Vzz_1e21_V_per_m2": 0.47, "asymmetry": 0.0, "Vzz_axis": "along c (towards a neighbouring Al)", "isotope": "27Al", "quadrupole_coupling_size_MHz": 1.68, "highest_NQR_line_MHz": 0.505}, "Al3": {"Vzz_1e21_V_per_m2": -0.1, "asymmetry": 0.0, "Vzz_axis": "along c", "isotope": "27Al", "quadrupole_coupling_size_MHz": 0.345, "highest_NQR_line_MHz": 0.103}}}, "ground_state": {"method": "r²SCAN", "program": "dft", "energy_above_hull_meV_per_atom": 72, "magnetic_order": "ferromagnetic", "kind_of_order_is_decided_in_this_method": false}, "notes_on_the_results": {"notes": ["By Löwdin's projections, Al1's p orbital along the axis of Vzz holds 0.76 electrons, and the two across it 0.77 each on average; Al2's p orbital along the axis of Vzz holds 0.75 electrons, and the two across it 0.79 each on average; Al3's p orbital along the axis of Vzz holds 0.78 electrons, and the two across it 0.77 each on average. These counts move charge from anions to cations, so they compare only between sites with like neighbours, and to about 0.03 electron. In our tests an imbalance of under 0.2 electron followed the gradient poorly.", "At Y1, Y2 and Zr, a coarser mesh of k-points may change the gradient by up to a quarter, or by 0.04 × 10²¹ V/m² where it is small.", "The remaining notes are on the crystal's structure and ground state.", "The magnetic order is undecided, since the lowest states are too close to rank with confidence."]}, "run_times": {"this_property": ["r²SCAN single point with electric field gradients, 2 runs (10 atoms, spin-polarised): 26 s (900 k-points) and 43 s (1,734 k-points) on 16 vCPUs (AMD EPYC).", "r²SCAN single point (10 atoms, 392 k-points, spin-polarised): 26 s on 16 vCPUs (AMD EPYC).", "Together these used 25 vCPU-minutes."]}}